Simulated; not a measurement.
{"formula": "Co3Ir", "space_group": "Pm-3m", "property": "band gap", "method": {"name": "HSE06, without phonons or spin–orbit coupling", "program": "dft", "known_error": "In our tests HSE06 closed several narrow gaps, of up to 0.3 eV, and an optical one of 0.75 eV. A zero can also be false where the real crystal has a lower symmetry."}, "notes": ["The remaining notes are on the crystal's structure and ground state.", "r²SCAN puts the magnetic metals Cr, Fe and Co too low in energy beside many of their compounds, so one that has been made can seem unstable, most of all where that element is among its competing phases.", "The magnetic orders were compared without spin–orbit coupling, which is strong on Ir, and can change which is lowest.", "r²SCAN can give a metal moments that are too large, or that the real one lacks, and can choose the wrong order."], "structure": {"cell": {"a": 3.639}, "sites": [["Co", "3c", 0, 0.5, 0.5], ["Ir", "1a", 0, 0, 0]], "relaxed_in": "r²SCAN", "starting_structure": "a calculated one from the Materials Project"}, "values": {"band_gap_eV": 0.0}, "ground_state": {"method": "r²SCAN", "program": "dft", "energy_above_hull_meV_per_atom": 18, "band_gap_eV": 0.0, "band_gap_with_spin_orbit_eV": 0.0, "magnetic_order": "ferromagnetic"}, "notes_on_the_results": {"notes": ["Neither spin has a gap at the Fermi level in HSE06."]}, "run_times": {"this_property": ["HSE06 single point with band energies (4 atoms, 500 k-points, bands at 9 k-points, spin-polarised): 24 s on 16 vCPUs (AMD EPYC).", "HSE06 single point (4 atoms, 500 k-points, spin-polarised): 15 s on 16 vCPUs (AMD EPYC).", "Together these used 10 vCPU-minutes."]}}